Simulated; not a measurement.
{"formula": "GaHfMoO6", "space_group": "P4_2nm", "property": "refractive index and optical absorption", "method": {"name": "r²SCAN+U by independent particles, moved to HSE06's gap, without excitons, local fields, phonons or spin–orbit coupling", "program": "dft", "known_error": "We have no test on magnets, and in our tests on 54 other crystals with direct gaps over 1.2 eV, it missed the refractive index measured below the gap by 3% on average."}, "notes": ["Those differ slightly, which adds to the error of any difference between the runs, and can by itself fail a check.", "In a magnet one shift for all transitions is crude, and those within an ion's own shell, which colour many such crystals, are missing.", "The onsets share the error of HSE06's gap. In our one test on a magnet of a 4d or 5d metal HSE06's gap was about 2 eV wider than the measured one, and in 44 magnetic insulators of 3d metals it missed by 0.7 eV on average.", "The remaining notes are on the crystal's structure and ground state.", "The gap in r²SCAN+U may be too narrow, but a U on Mo or W can also open a gap in a crystal that is really a metal.", "r²SCAN+U can choose the wrong magnetic order, or give one to a crystal that really has none.", "A U can give moments to a compound with one d electron that really has none, as it does the metal SrVO₃, and VO₂, whose ions really pair."], "caution": "Some of these results are doubtful; see the notes after them.", "structure": {"cell": {"a": 4.652, "c": 9.336}, "sites": [["Ga", "2a", 0, 0, 0], ["Hf", "2a", 0, 0, 0.3377], ["Mo", "2a", 0, 0, 0.6685], ["O", "4c", 0.188, 0.188, 0.8335], ["O", "4c", 0.2017, 0.2017, 0.5045], ["O", "4c", 0.2075, 0.2075, 0.1618]], "relaxed_in": "r²SCAN+U (U = 2.7 eV on Mo)", "starting_structure": "a calculated one from the Alexandria database"}, "values": {"refractive_index_at_long_wavelengths": 2.33, "electronic_permittivity": 5.44, "refractive_index_at_589_nm": 2.49, "refractive_index_at_589_nm_by_polarisation": {"across c": 2.47, "along c": 2.52}, "birefringence_at_long_wavelengths": 0.062, "birefringence_at_589_nm": 0.044, "abbe_number": null, "onset_of_direct_absorption_at_1_per_μm_eV": 2.36, "onset_above_band_gap_eV": 0.05, "onset_of_direct_absorption_at_10_per_μm_eV": 3.51, "direct_absorption_at_589_nm_per_μm": 0, "efficiency_of_an_ideal_solar_cell_0.5_μm_thick_by_direct_absorption_percent": 11.6}, "ground_state": {"method": "r²SCAN+U", "program": "dft", "energy_above_hull_meV_per_atom": 49, "magnetic_order": "antiferromagnetic"}, "notes_on_the_results": {"notes": ["Every transition is moved up by 0.29 eV, which makes the least direct gap 2.31 eV, as in HSE06. That is also its band gap.", "The transition across r²SCAN+U's least direct gap, at R, is weak: its Kane energy 2|p|²/m is 0.05 eV, as a mean over polarisations (0.07 across c and 0.00 along c). The first transition at that point whose mean Kane energy is 1 eV or more lies 1.40 eV higher.", "Some polarisation reaches 1 per μm at 2.34 eV, but from 2.76 to 2.98 eV none does, and only at 3.01 eV do they all. By axis, it is first reached at 2.34 eV across c and 2.98 eV along c. In between, the strongest absorption falls back to 0.46 per μm, at 2.92 eV.", "Up to 9 eV, the mean ε₂, smoothed, has peaks of 0.36 at 2.5 eV, 6.8 at 4.0 eV, 5.9 at 4.6 eV and 6.1 at 7.7 eV.", "The mean index rises by 0.0876 from 656 to 486 nm, for an Abbe number of 17.0, which doesn't count, since the crystal absorbs at or near those wavelengths.", "Sunlight (AM1.5G) offers 8.8 mA/cm² above the band gap of 2.31 eV, of which a film 500 nm thick on a mirror, with no reflection at its front, absorbs 6.3. With only the radiative loss of a perfect absorber with that gap, a film's efficiency would be 11.6%.", "A weaker band lies below the main absorption, and the onset at 1 per μm may be either's.", "HSE06 can hold up moments and open a false gap in a compound of a 4d or 5d metal that is really a metal, as many ruthenates and molybdates are."]}, "run_times": {"this_property": ["HSE06 single point with band energies (18 atoms, 75 k-points, bands at 6 k-points, spin-polarised): 79 s on 16 vCPUs (AMD EPYC).", "PBEsol+U single point, 2 runs (18 atoms, 16 k-points, spin-polarised): 11 to 12 s each on 4 vCPUs (AMD EPYC).", "PBEsol+U search for the lowest filling of the orbitals (18 atoms, 16 k-points, spin-polarised, light settings): 69 s on 4 vCPUs (AMD EPYC).", "HSE06 single point with band energies (18 atoms, 75 k-points, bands at 6 k-points, spin-polarised): 5.7 min on 16 vCPUs (AMD EPYC).", "r²SCAN+U single point with independent-particle optics, 2 runs (18 atoms, 192 k-points, spin-polarised): 50 s (1 k-point for the optics, 45 empty bands) and 22 min (68 empty bands) on 16 vCPUs (AMD EPYC).", "Together these used 8.0 vCPU-hours."]}}